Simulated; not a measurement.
{"formula": "Ba2YAlSe5", "space_group": "P-1", "property": "point defect", "of": {"defect": "interstitial H"}, "method": {"name": "HSE06 supercell at one k-point, with the atoms held where r²SCAN+rVV10 left them after a search in PBEsol, and corrected for its size", "program": "VASP 6.6.1, with our DFT code for the band gap and the permittivities, and pydefect 0.10.1 for the correction", "known_error": "Hydrogen's levels were 0.09 eV from measured ones on average in eight semiconductors."}, "notes": ["Charges from +1 to −1 were calculated, in a supercell of 54 atoms whose images lie 10.6 Å apart. There, at one mean-value k-point, away from Γ, VASP relaxed eleven defect structures with PBEsol, and then, with r²SCAN+rVV10, the best at each charge that the defect held. A relaxation stops, often at its first step in the second functional, once it is predicted to gain under 4 meV more in the first or 8 meV in the second, and that gain is counted. One that runs out of steps may have up to 50 meV left. The size correction (after Kumagai and Oba) uses a static permittivity of 11.5 to 12.5 by axis.", "Only its likeliest places were calculated, so a lower one may have been missed. Only the nearest neighbours are listed, so longer bonds may be left out.", "The remaining notes are on the crystal's structure and ground state.", "The gap in r²SCAN+rVV10 is typically 20 to 30% too narrow, by our tests."], "caution": "Some of these results are doubtful; see the notes after them.", "structure": {"cell": {"a": 7.293, "b": 8.683, "c": 9.424, "alpha": 103.57, "beta": 102.9, "gamma": 107.46}, "sites": [["Ba", "2i", 0.1308, 0.4759, 0.2893], ["Ba", "2i", 0.1627, 0.991, 0.2951], ["Y", "2i", 0.4977, 0.2295, 0.998], ["Al", "2i", 0.3044, 0.3717, 0.6899], ["Se", "2i", 0.008, 0.7582, 0.5057], ["Se", "2i", 0.2037, 0.9108, 0.9453], ["Se", "2i", 0.2117, 0.4076, 0.9252], ["Se", "2i", 0.4815, 0.6499, 0.6876], ["Se", "2i", 0.488, 0.1866, 0.6852]], "relaxed_in": "r²SCAN+rVV10", "starting_structure": "a guess, made by putting other elements into another crystal's structure, and relaxing or resizing it with learned potentials"}, "values": {"host_band_gap_eV": 2.53, "stable_charges": [1, -1], "transition_levels": [{"charges": "+1/-1", "above_valence_band_eV": 1.77, "below_conduction_band_eV": 0.76}]}, "ground_state": {"method": "r²SCAN+rVV10", "program": "our DFT code", "energy_above_hull_meV_per_atom": 0, "magnetic_order": "none"}, "notes_on_the_results": {"notes": ["VASP then ran HSE06 on four of the defect's structures and on the perfect cell, with the atoms held. Those are the states that were stable in r²SCAN or might become so, and the hybrid hasn't tested any other charge. The valence-band top is the perfect cell's highest level, moved by r²SCAN's step from its k-point to the true top, and the gap of 2.5 eV is HSE06's by our DFT code.", "As the Fermi level rises through the gap, the defect's charge goes from +1 to −1. (+1/−1) lies 1.77 eV above the valence-band top and 0.76 eV below the conduction-band bottom. It takes more than one electron at once (negative U), and there the charge 0 lies 0.68 eV higher.", "Counting from the valence-band top, the study from r²SCAN+rVV10's energies, in the same gap, has (+1/−1) at 1.70 eV.", "At a charge of +1, it has 1 Se at 1.49 Å. At a charge of −1, it has 1 Al at 1.87 Å, 1 Y at 2.13 Å and 1 Ba at 2.48 Å.", "HSE06 often makes so wide a gap too narrow, by a few tenths of an eV or, in the widest, by over 2 eV, so levels may lie further from one edge or both than is given, and one just inside the true gap may be missed."]}, "run_times": {"this_property": ["Our DFT code, r²SCAN single point (18 atoms, 24 k-points): 19 s on 4 vCPUs (AMD EPYC).", "Our DFT code, r²SCAN single point (18 atoms, 80 k-points): 17 s on 16 vCPUs (AMD EPYC).", "Our DFT code, r²SCAN single point with band energies, 3 runs (18 atoms, 24 k-points): from 10 s (bands at 14 k-points) to 22 s (bands at 93 k-points) on 16 vCPUs (AMD EPYC), summing to 44 s.", "Our DFT code, HSE06 single point with band energies (18 atoms, 24 k-points, bands at 1 k-point): 3.9 min on 32 vCPUs (Intel Xeon).", "Our DFT code, r²SCAN single point with band energies (18 atoms, 36 k-points, bands at 4 k-points): 8 s on 16 vCPUs (AMD EPYC).", "Our DFT code, r²SCAN DFPT Γ-point phonons, permittivity and Born charges with their ground state (18 atoms, 36 k-points, further k-points of its own for the field's response): 94 s on 16 vCPUs (AMD EPYC).", "pydefect, finite-size charge corrections, 18 runs: 2 to 4 s each on 4 vCPUs, summing to 46 s.", "Its runs, timed or not, include those on the perfect crystal, and the semilocal search for the defect's structures."]}}